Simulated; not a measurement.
{"formula": "Sc3Ni8Ga", "space_group": "R3m", "property": "optical response and colour of a metal", "method": {"name": "r²SCAN", "program": "dft", "known_error": "In our tests on 21 metals, its reflectance near 633 nm missed the measured one by 4 percentage points in the median, but by 19 to 28 in copper, TiN and AuAl₂, and in an earlier test by 38 in VN."}, "notes": ["The spectrum is that of independent particles, without local fields or spin–orbit coupling. The free electrons' damping isn't calculated, but taken as 0.1 eV. The transitions between bands are smeared by 0.1 eV, and their lifetimes, which would smooth peaks and dips, are left out.", "A reflectance is a flat surface's at normal incidence, and the colour is that of its mirror reflection in daylight. They and ε are means over polarisations. The film is free-standing and has that mean ε, and the sunlight is AM1.5G. The sphere is far smaller than the wavelength, and a value for a range is a mean over photon energy.", "The lowest plasmon is taken as the first energy at which ε₁ rises through zero with an ε₂ under 2, or under 5 if that zero is sharp. The strongest peak of energy loss can lie far higher. Over 8 eV ε₁ often grazes zero, so the plasmon can be many eV wide, and another zero could have counted. Its energy hasn't been tested against measurement."], "values": {"unscreened_plasma_energy_of_free_electrons_eV": 2.97, "least_unscreened_plasma_energy_over_polarisations_eV": 2.71, "polarisation_of_plasmon_and_onset": "across c", "lowest_plasmon_eV": 13.02, "interband_onset_eV": null, "reflectance_percent": {"450 nm": 55, "550 nm": 56, "633 nm": 63, "650 nm": 64}, "permittivity_at_633_nm": {"ε1": -8.3, "ε2": 20}, "interband_ε2": {"0.5 eV": 83, "0.75 eV": 45, "1 eV": 44, "1.25 eV": 44, "1.5 eV": 36, "2 eV": 19, "3 eV": 13, "5 eV": 9.0}, "plasmonic_quality_−ε1/ε2_at_633_nm": 0.42, "colour_CIELAB": {"L*": 80, "a*": 3, "b*": 3, "C*": 4}, "sunlight_absorbed_by_an_opaque_piece_percent": 37, "daylight_through_a_10_nm_film_percent": 24, "width_of_hyperbolic_range_eV": 0.0, "absorption_of_a_small_sphere_in_water_um2_per_um3": {"400 to 700 nm": 16, "700 to 1350 nm": 3.8}, "mean_interband_ε2_from_800_to_2500_nm": 47}, "structure": {"cell": {"a": 4.794, "c": 23.506}, "sites": [["Sc", "3a", 0, 0, 0], ["Sc", "3a", 0, 0, 0.1281], ["Sc", "3a", 0, 0, 0.5114], ["Ni", "3a", 0, 0, 0.3163], ["Ni", "3a", 0, 0, 0.8164], ["Ni", "9b", 0.1671, 0.8329, 0.3997], ["Ni", "9b", 0.1675, 0.8325, 0.9004], ["Ga", "3a", 0, 0, 0.6344]], "relaxed_in": "r²SCAN", "starting_structure": "a calculated one from the Alexandria database"}, "ground_state": {"method": "r²SCAN", "program": "dft", "energy_above_hull_meV_per_atom": 17, "magnetic_order": "none"}, "notes_on_the_results": {"notes": ["The free electrons' plasma energy is 2.97 eV (3.1 across c and 2.7 along c). The plasmon is given for light polarised across c, where the crystal conducts best. That polarisation's ε₁ first rises through zero at 0.94 eV, but with an ε₂ of 45 that is too damped to count as a plasmon. The lowest zero that is sharp, or has little loss, is the plasmon at 13.02 eV.", "For light polarised across c, the ε₂ of the transitions between bands is already over 1 at 0.3 eV, the lowest energy that is looked at, so no onset is given. A clear window, in which it stays under 1 just above the plasmon, is looked for only where the plasmon lies under 5 eV.", "At 633 nm, depending on the polarisation, it reflects 62% across c and 65% along c, a contrast of 3 points.", "The absorption of a small sphere of it in water has no strong, clear peak between 0.5 and 5 eV, but rises to 59 μm² per μm³ by 5 eV. The sphere's plasmon needs ε₁ near −3.5 and a small ε₂.", "From 0.88 eV to 0.93 eV, ε₁ is negative for one polarisation and positive for another. But to count as hyperbolic it has to be larger in size than ε₂ in both, and no such range is 0.05 eV wide. Within that stretch it comes nearest at 0.91 eV, where ε is −0.54 + 46i across c and 0.73 + 45i along c."]}, "run_times": {"this_property": ["r²SCAN single point with independent-particle optics (12 atoms, 500 k-points, 201 bands, k·p interpolation between the k-points): 2.9 min on 4 vCPUs (AMD EPYC)."]}}